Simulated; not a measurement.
{"material": "amorphous SiO₂/largely crystalline HfO₂ with an oxide layer of 75% Ge and 25% In", "family": "dipole layers between amorphous silica and largely crystalline hafnia", "design": {"dopant": "In", "codopant": "Ge", "share": 75}, "added_cations_1e14_per_cm2": {"Ge": 5.44, "In": 1.81}, "method": "Learned potentials made this structure. NEP89 quenched the two films, and PET-MAD relaxed them, and then, with every mass set to 25 u, melted the middle of the stack at 5000 K, held it at 3200 K for 4.5 ps, cooled it to 1400 K in 9 ps and then to 100 K, and relaxed it. r²SCAN at 500 eV (PAW, Γ point, dipole correction) then relaxed it for up to 12 steps, towards 0.12 eV/Å. Atoms tagged 0 stayed where the potentials put them, and those tagged 2 moved as one body. The undoped stacks' and crystalline oxides' values were calculated beforehand in the DFT code, with the same PAW files. A threshold shift is the vacuum step of a blank, which is the same stack with a layer of HfO₂, less this stack's.", "check_against_measurements": "This method missed its check: for six elements, differences between mean shifts were 0.32 V off, where 0.25 was allowed and predicting no change gives 0.44. That supports a large change's direction, and not its size. The other quantities are unchecked. No measured shift was compared for Ge. No measured shift was compared for In.", "limits": "There is no silicon channel, gate metal or fixed charge, and the layer was put at the interface by hand. The potentials have no explicit long-range electrostatics. PET-MAD's energies favour large dipoles more than r²SCAN's do, so it probably exaggerates differences between layers. The slab's free faces can set its gap. The melt's height is fixed by an assumed volume for each oxide, which the added thickness mostly repeats.", "note": "This is one small glass. Its step scatters from glass to glass by 0.6 to 1.2 V, depending on the layer, so only the mean of many is a prediction. A state's shares are as the DFT code divides it among the atoms, and another division would give other shares.", "zero_of_the_shifts": "The blank only adds HfO₂ to HfO₂, which should shift nothing, yet its vacuum step lies 0.26 ± 0.05 V from that of the stack with no layer, for an unknown cause. So the zero of these shifts is unsure by about that much, and those from the blank were mostly more negative than the measured ones. This layer's mean shift is negative from the blank and positive from the stack with no layer, so the calculation doesn't show which way it moves a threshold.", "threshold_shift_of_all_cells_V": {"mean": -0.107, "standard_error": 0.071, "cells": 124, "mean_from_the_stack_with_no_layer": 0.168}, "r2SCAN": {"vacuum_step_hafnia_less_silica_eV": -1.578, "slab_gap_eV": 3.834, "highest_filled_state_shares": {"Si": 0.0, "O": 0.95, "Hf": 0.04, "Ge": 0.0, "In": 0.0}, "lowest_empty_state_shares": {"Si": 0.04, "O": 0.61, "Hf": 0.05, "Ge": 0.18, "In": 0.12}, "threshold_shift_V": -0.354, "largest_force_left_eV_per_angstrom": 0.077, "dopants": {"Ge": {"effective_coordination_number": 3.98, "oxygen_bond_angstrom": 1.76, "share_of_its_oxygens_on_Si": 0.37, "share_of_its_oxygens_on_Hf": 0.21}, "In": {"effective_coordination_number": 5.32, "oxygen_bond_angstrom": 2.158, "share_of_its_oxygens_on_Si": 0.25, "share_of_its_oxygens_on_Hf": 0.67}}, "Si_O_Si_bridges": 43, "oxygens_on_one_Si": 10, "O_O_bonds": 0}, "structure_from_the_learned_potentials": {"cell_angstrom": [10.5, 10.5, 29.0], "elements": "Si O O O O Si Si O O O Si O Si O O Si Si O Si Si O O O O O O O Si O O Si O O O O O O O Si O Si Si O O Si O Si O O O O Si O O O O Si O O O Si O O Si O O Si O O Si Si Si O Hf Hf O O O O O O O O Hf O Hf O O O O O Hf O Hf O Hf O O O O O Hf Hf O O Hf Hf O O O O O Hf Hf O O O O Hf Hf O O O O Hf Hf O O O O Hf Hf O O Hf Hf O Hf Hf O O O Hf O Ge In O O O O Ge O Ge O O O Ge O Ge O In Ge O O O O O", "tags": "00000101101101110010101010110010110000110110010101101101111000011010010022122212111111222121212112212111221211122211112212211211122222211221221111111111111111111111111", "positions_angstrom": [[2.89, 8.423, 5.764], [7.888, 6.806, 6.112], [8.286, 2.009, 7.09], [9.665, 8.575, 5.616], [4.387, 8.602, 5.188], [7.638, 1.019, 10.75], [6.776, 9.222, 8.645], [4.095, 2.947, 9.896], [0.688, 3.945, 15.482], [8.072, 8.752, 7.781], [10.279, 8.739, 11.547], [10.402, 5.031, 10.43], [1.938, 3.24, 6.83], [7.415, 10.438, 9.536], [9.003, 3.105, 14.154], [9.232, 6.02, 9.911], [1.843, 8.073, 8.305], [3.144, 2.26, 6.351], [0.126, 3.224, 14.11], [1.388, 6.0, 6.305], [7.508, 0.349, 12.23], [4.971, 0.527, 5.598], [1.332, 8.703, 12.105], [1.742, 9.541, 5.406], [7.826, 5.589, 10.61], [8.966, 5.626, 8.3], [9.7, 7.519, 10.537], [10.463, 4.607, 16.743], [0.643, 9.047, 7.763], [0.4, 2.81, 6.526], [10.487, 1.107, 10.163], [2.182, 4.626, 6.068], [3.932, 7.624, 11.493], [0.462, 4.174, 12.875], [7.006, 9.18, 5.353], [5.868, 2.868, 6.043], [1.496, 6.551, 7.837], [10.315, 5.756, 6.008], [2.336, 7.662, 11.39], [5.991, 8.321, 9.79], [8.16, 8.385, 6.187], [6.22, 10.442, 13.144], [5.262, 9.698, 12.064], [10.125, 0.452, 6.136], [8.85, 5.644, 6.676], [1.494, 1.736, 10.4], [0.329, 9.528, 6.226], [2.101, 8.055, 9.841], [4.987, 1.571, 8.102], [9.099, 1.769, 10.75], [1.713, 6.296, 11.949], [9.874, 1.693, 7.108], [10.316, 10.073, 10.63], [6.434, 2.067, 10.479], [2.157, 7.042, 5.328], [6.435, 7.404, 12.218], [5.402, 8.268, 11.316], [2.268, 4.087, 10.996], [7.993, 5.89, 13.671], [5.635, 9.435, 7.518], [4.702, 1.822, 6.509], [6.578, 3.609, 8.404], [3.113, 8.473, 7.38], [1.038, 4.9, 11.575], [9.399, 8.81, 12.916], [1.97, 3.516, 8.415], [2.47, 2.983, 9.875], [10.328, 1.296, 8.592], [8.047, 4.34, 6.212], [5.54, 2.598, 9.246], [7.188, 3.207, 6.934], [5.518, 9.542, 5.905], [3.5, 2.178, 21.984], [10.499, 0.707, 23.377], [1.836, 7.383, 18.375], [6.995, 2.177, 21.989], [5.244, 4.665, 23.754], [5.25, 7.106, 23.805], [5.19, 8.915, 20.094], [5.251, 9.914, 23.75], [6.867, 1.213, 18.85], [3.316, 8.754, 18.065], [8.785, 8.917, 20.238], [3.376, 9.964, 19.673], [3.549, 3.585, 18.01], [0.108, 4.861, 19.722], [10.496, 4.705, 21.797], [10.494, 7.429, 21.992], [0.004, 9.956, 21.793], [8.276, 9.6, 17.721], [1.752, 9.912, 23.748], [5.206, 7.583, 18.101], [3.497, 4.706, 21.798], [3.563, 4.906, 19.596], [10.497, 2.18, 21.991], [7.167, 5.382, 19.767], [0.077, 8.43, 18.11], [3.498, 7.426, 21.994], [8.745, 4.665, 23.753], [0.635, 5.888, 17.424], [7.002, 7.425, 21.986], [5.293, 2.548, 18.34], [8.658, 7.594, 17.601], [1.75, 6.042, 19.878], [1.752, 1.853, 23.8], [3.5, 0.707, 23.375], [7.086, 0.143, 16.362], [8.743, 7.109, 23.812], [7.1, 7.532, 19.05], [6.929, 3.953, 18.384], [8.795, 3.721, 20.195], [3.504, 9.951, 21.794], [6.998, 5.959, 23.381], [8.746, 3.295, 22.279], [5.076, 3.475, 20.17], [4.043, 1.121, 18.895], [3.951, 3.451, 14.446], [6.696, 7.09, 16.739], [6.996, 0.709, 23.38], [8.747, 8.545, 22.277], [5.426, 1.585, 16.387], [1.745, 4.661, 23.753], [8.751, 9.918, 23.745], [5.272, 6.064, 19.695], [8.523, 2.467, 18.585], [1.747, 8.542, 22.277], [5.599, 1.341, 13.657], [1.641, 0.568, 19.679], [10.4, 3.546, 18.045], [5.245, 1.858, 23.807], [5.246, 3.297, 22.279], [5.25, 8.543, 22.278], [1.741, 7.104, 23.806], [6.998, 9.955, 21.796], [10.493, 5.957, 23.382], [7.037, 9.686, 19.477], [1.743, 3.527, 20.086], [1.748, 3.295, 22.277], [3.494, 5.957, 23.384], [9.49, 1.015, 19.36], [8.745, 1.858, 23.806], [6.999, 4.703, 21.798], [0.001, 9.858, 19.624], [5.84, 4.555, 12.453], [7.124, 5.741, 12.189], [2.007, 2.17, 18.44], [0.827, 9.585, 15.001], [4.971, 6.292, 14.555], [8.082, 2.163, 16.598], [8.962, 7.884, 15.554], [4.472, 1.834, 14.898], [9.048, 6.056, 19.115], [9.64, 9.243, 14.628], [0.794, 1.764, 14.014], [8.686, 0.092, 15.142], [1.745, 8.618, 20.139], [1.454, 0.709, 15.27], [6.413, 9.528, 14.529], [5.217, 4.658, 14.123], [1.123, 1.219, 16.878], [6.825, 7.329, 14.672], [8.024, 3.582, 15.493], [5.853, 9.516, 17.635], [8.891, 4.874, 16.377], [3.535, 6.282, 17.98], [6.375, 3.931, 15.285], [3.182, 0.672, 14.953]]}, "structure_after_r2SCAN": {"cell_angstrom": [10.5, 10.5, 29.0], "elements": "Si O O O O Si Si O O O Si O Si O O Si Si O Si Si O O O O O O O Si O O Si O O O O O O O Si O Si Si O O Si O Si O O O O Si O O O O Si O O O Si O O Si O O Si O O Si Si Si O Hf Hf O O O O O O O O Hf O Hf O O O O O Hf O Hf O Hf O O O O O Hf Hf O O Hf Hf O O O O O Hf Hf O O O O Hf Hf O O O O Hf Hf O O O O Hf Hf O O Hf Hf O Hf Hf O O O Hf O Ge In O O O O Ge O Ge O O O Ge O Ge O In Ge O O O O O", "tags": "00000101101101110010101010110010110000110110010101101101111000011010010022122212111111222121212112212111221211122211112212211211122222211221221111111111111111111111111", "positions_angstrom": [[2.89, 8.423, 5.764], [7.888, 6.806, 6.112], [8.286, 2.009, 7.09], [9.665, 8.575, 5.616], [4.387, 8.602, 5.188], [7.647, 1.051, 10.713], [6.776, 9.222, 8.645], [4.108, 2.96, 9.882], [0.44, 4.155, 15.211], [8.072, 8.752, 7.781], [10.292, 8.762, 11.472], [10.561, 5.126, 10.224], [1.938, 3.24, 6.83], [7.405, 10.448, 9.526], [8.752, 3.304, 13.862], [9.295, 6.049, 9.868], [1.843, 8.073, 8.305], [3.144, 2.26, 6.351], [-0.129, 3.37, 13.882], [1.388, 6.0, 6.305], [7.45, 0.418, 12.191], [4.971, 0.527, 5.598], [1.319, 8.697, 12.095], [1.742, 9.541, 5.406], [7.964, 5.571, 10.686], [8.966, 5.626, 8.3], [9.728, 7.552, 10.463], [10.262, 4.933, 16.432], [0.643, 9.047, 7.763], [0.4, 2.81, 6.526], [10.513, 1.126, 10.153], [2.182, 4.626, 6.068], [3.963, 7.629, 11.478], [0.262, 4.293, 12.65], [7.006, 9.18, 5.353], [5.868, 2.868, 6.043], [1.496, 6.551, 7.837], [10.315, 5.756, 6.008], [2.362, 7.689, 11.384], [6.025, 8.273, 9.759], [8.16, 8.385, 6.187], [6.074, 10.601, 12.987], [5.206, 9.775, 11.891], [10.125, 0.452, 6.136], [8.85, 5.644, 6.676], [1.517, 1.744, 10.393], [0.329, 9.528, 6.226], [2.131, 8.081, 9.836], [4.987, 1.571, 8.102], [9.121, 1.767, 10.748], [1.777, 6.307, 11.93], [9.874, 1.693, 7.108], [10.38, 10.083, 10.563], [6.448, 2.099, 10.456], [2.157, 7.042, 5.328], [6.504, 7.495, 12.189], [5.411, 8.302, 11.266], [2.308, 4.076, 11.012], [7.732, 5.807, 13.755], [5.635, 9.435, 7.518], [4.702, 1.822, 6.509], [6.578, 3.609, 8.404], [3.113, 8.473, 7.38], [1.075, 4.955, 11.464], [9.313, 8.873, 12.758], [1.97, 3.516, 8.415], [2.486, 2.989, 9.869], [10.328, 1.296, 8.592], [8.047, 4.34, 6.212], [5.542, 2.608, 9.232], [7.188, 3.207, 6.934], [5.518, 9.542, 5.905], [3.28, 2.599, 21.646], [10.279, 1.128, 23.04], [1.617, 7.775, 18.025], [6.775, 2.598, 21.651], [5.024, 5.086, 23.416], [5.03, 7.527, 23.467], [4.958, 9.318, 19.777], [5.031, 10.335, 23.413], [6.657, 1.605, 18.488], [3.096, 9.15, 17.73], [8.584, 9.332, 19.899], [3.155, 10.368, 19.338], [3.323, 3.971, 17.666], [-0.106, 5.247, 19.407], [10.276, 5.126, 21.459], [10.274, 7.85, 21.654], [-0.216, 10.377, 21.455], [8.079, 9.988, 17.442], [1.532, 10.332, 23.41], [4.978, 7.97, 17.842], [3.277, 5.127, 21.461], [3.341, 5.294, 19.263], [10.277, 2.601, 21.653], [6.923, 5.752, 19.433], [-0.147, 8.797, 17.786], [3.277, 7.847, 21.657], [8.525, 5.086, 23.415], [0.455, 6.232, 17.054], [6.782, 7.846, 21.648], [5.072, 2.939, 17.965], [8.442, 7.976, 17.386], [1.512, 6.445, 19.533], [1.531, 2.274, 23.463], [3.28, 1.128, 23.038], [6.914, 0.517, 16.093], [8.523, 7.53, 23.474], [6.883, 7.936, 18.799], [6.688, 4.345, 18.043], [8.558, 4.121, 19.854], [3.283, 10.372, 21.456], [6.778, 6.38, 23.043], [8.526, 3.716, 21.942], [4.872, 3.888, 19.818], [3.841, 1.537, 18.62], [3.674, 3.63, 14.109], [6.444, 7.341, 16.547], [6.776, 1.13, 23.042], [8.527, 8.966, 21.939], [5.141, 1.843, 16.09], [1.525, 5.082, 23.415], [8.531, 10.339, 23.407], [5.039, 6.47, 19.415], [8.296, 2.884, 18.208], [1.527, 8.963, 21.939], [5.406, 1.515, 13.386], [1.43, 0.982, 19.392], [10.234, 3.895, 17.749], [5.025, 2.279, 23.469], [5.026, 3.718, 21.941], [5.03, 8.964, 21.94], [1.521, 7.525, 23.469], [6.778, 10.376, 21.458], [10.273, 6.378, 23.045], [6.813, 10.1, 19.171], [1.536, 3.932, 19.768], [1.528, 3.716, 21.939], [3.274, 6.378, 23.046], [9.285, 1.444, 18.998], [8.525, 2.279, 23.468], [6.778, 5.124, 21.46], [-0.217, 10.288, 19.27], [5.667, 4.72, 12.249], [7.066, 5.764, 12.142], [1.775, 2.565, 18.125], [0.624, 9.762, 14.815], [4.714, 6.519, 14.275], [7.834, 2.564, 16.245], [8.678, 8.132, 15.324], [4.232, 2.027, 14.583], [8.832, 6.429, 18.801], [9.434, 9.466, 14.426], [0.527, 1.909, 13.791], [8.51, 0.357, 14.869], [1.526, 9.022, 19.793], [1.258, 0.89, 15.032], [6.209, 9.743, 14.388], [4.928, 4.867, 13.888], [0.977, 1.425, 16.637], [6.578, 7.53, 14.515], [7.765, 4.056, 15.083], [5.665, 9.879, 17.352], [8.682, 5.184, 16.126], [3.323, 6.663, 17.674], [6.045, 4.149, 15.086], [2.958, 0.849, 14.598]]}, "run_times": ["melt and quench of 2 cells with the learned potential PET-MAD, 64 runs (167 atoms): 2,345 to 8,513 s each on 4 vCPUs (AMD EPYC, Intel Xeon).", "r²SCAN relaxation, 126 runs (167 atoms): 116 to 744 s each on 16 vCPUs (AMD EPYC, Intel Xeon).", "HSE06 single point, 4 runs (167 atoms): 436 to 985 s each on 16 vCPUs (AMD EPYC, Intel Xeon).", "r²SCAN relaxation (167 atoms): 988 s on 16 vCPUs (Intel Xeon)."]}